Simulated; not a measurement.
{"material": "amorphous SiO₂/largely crystalline HfO₂ with an oxide layer of 50% La and 50% Tm", "family": "dipole layers between amorphous silica and largely crystalline hafnia", "design": {"dopant": "La", "codopant": "Tm", "share": 50}, "added_cations_1e14_per_cm2": {"La": 3.63, "Tm": 3.63}, "method": "Learned potentials made this structure. NEP89 quenched the two films, and PET-MAD relaxed them, and then, with every mass set to 25 u, melted the middle of the stack at 5000 K, held it at 3200 K for 4.5 ps, cooled it to 1400 K in 9 ps and then to 100 K, and relaxed it. r²SCAN in our DFT code at 500 eV (PAW, Γ point, dipole correction) then relaxed it for up to 12 steps, towards 0.12 eV/Å. Atoms tagged 0 stayed where the potentials put them, and those tagged 2 moved as one body. The undoped stacks' and crystalline oxides' values were calculated beforehand in our DFT code, with the same PAW files. A threshold shift is the vacuum step of a blank, which is the same stack with a layer of HfO₂, less this stack's. The learned potential is poor for open 4f shells, so it melted Lu in place of Tm, and only the DFT relaxation tells the two apart. There Tm is trivalent, with its 4f electrons held in the core, so their levels are left out of the gap.", "check_against_measurements": "This method missed its check: for six elements, differences between mean shifts were 0.32 V off, where 0.25 was allowed and predicting no change gives 0.44. That supports a large change's direction, and not its size. The other quantities are unchecked. No measured shift was compared for Tm.", "limits": "There is no silicon channel, gate metal or fixed charge, and the layer was put at the interface by hand. The potentials have no explicit long-range electrostatics. PET-MAD's energies favour large dipoles more than r²SCAN's do, so it probably exaggerates differences between layers. The slab's free faces can set its gap. The melt's height is fixed by an assumed volume for each oxide, which the added thickness mostly repeats.", "note": "This is one small glass. Its step scatters from glass to glass by 0.6 to 1.2 V, depending on the layer, so only the mean of many is a prediction. A state's shares are as our DFT code divides it among the atoms, and another division would give other shares.", "caution": "Some of these results are doubtful; see the notes after them.", "zero_of_the_shifts": "The blank only adds HfO₂ to HfO₂, which should shift nothing, yet its vacuum step lies 0.26 ± 0.05 V from that of the stack with no layer, for an unknown cause. So the zero of these shifts is unsure by about that much, and those from the blank were mostly more negative than the measured ones.", "threshold_shift_of_all_cells_V": {"mean": -0.441, "standard_error": 0.075, "cells": 128, "mean_from_the_stack_with_no_layer": -0.177}, "r2SCAN": {"vacuum_step_hafnia_less_silica_eV": -1.362, "slab_gap_eV": 3.906, "highest_filled_state_shares": {"O": 0.95, "Si": 0.01, "Hf": 0.02, "La": 0.01, "Tm": 0.0}, "lowest_empty_state_shares": {"O": 0.41, "Si": 0.0, "Hf": 0.56, "La": 0.02, "Tm": 0.01}, "threshold_shift_V": -0.333, "largest_force_left_eV_per_angstrom": 0.246, "dopants": {"La": {"effective_coordination_number": 5.22, "oxygen_bond_angstrom": 2.442, "share_of_its_oxygens_on_Si": 0.45, "share_of_its_oxygens_on_Hf": 0.68}, "Tm": {"effective_coordination_number": 5.13, "oxygen_bond_angstrom": 2.196, "share_of_its_oxygens_on_Si": 0.65, "share_of_its_oxygens_on_Hf": 0.6}}, "Si_O_Si_bridges": 38, "oxygens_on_one_Si": 20, "O_O_bonds": 0}, "structure_from_the_learned_potentials": {"cell_angstrom": [10.5, 10.5, 29.0], "elements": "O O O O O Si Si O O O O O O O Si O O Si O O O Si Si Si Si O O Si O O O Si O Si O O O O O O O Si O O O Si O Si O O Si Si O O Si O Si O O Si Si O O O Si O Si O O Si O Si O O O O Hf Hf O Hf Hf O O O O O O O O Hf O O Hf Hf O Hf O Hf Hf O O O Hf O Hf Hf O Hf O Hf O O O O Hf O Hf Hf O Hf O Hf O Hf O O O O O O O O O O O O O O O Hf Hf Hf O O O O O O O La O La O O Tm O O O La O Tm Tm Tm La", "tags": "00010000110000011110000101110100111110010010011010111110110100111001111021121221221111122221212221111121122211212212122211121112221211222121211211111111111111111111", "positions_angstrom": [[8.595, 2.858, 5.119], [7.49, 2.323, 7.43], [4.572, 2.184, 7.714], [5.394, 9.12, 14.603], [8.938, 7.068, 8.371], [7.246, 3.088, 6.021], [4.482, 1.883, 6.125], [7.182, 4.684, 6.303], [7.473, 4.095, 11.848], [6.177, 2.176, 10.0], [0.291, 10.341, 7.784], [3.583, 8.041, 5.668], [9.866, 8.601, 6.078], [5.073, 6.066, 6.232], [10.054, 2.414, 5.722], [10.028, 4.433, 11.606], [1.494, 6.141, 12.179], [4.902, 1.679, 9.211], [4.886, 0.056, 9.255], [5.875, 2.416, 5.441], [7.478, 7.368, 6.269], [3.532, 6.531, 6.272], [8.811, 2.454, 8.352], [5.21, 9.908, 13.22], [6.568, 6.095, 6.806], [8.716, 3.716, 9.387], [4.613, 1.21, 18.036], [8.938, 7.21, 15.623], [2.935, 6.519, 7.792], [3.516, 4.807, 9.815], [10.207, 0.818, 5.384], [3.209, 9.513, 6.255], [2.056, 10.238, 19.668], [2.31, 10.069, 12.049], [1.39, 8.851, 12.529], [2.984, 3.461, 15.131], [9.007, 1.157, 9.266], [2.65, 5.409, 5.458], [6.499, 6.269, 8.427], [3.55, 2.15, 10.011], [4.184, 0.282, 5.88], [2.167, 3.931, 5.999], [1.056, 5.51, 9.667], [8.343, 9.506, 7.896], [10.048, 2.59, 7.332], [7.697, 6.84, 9.364], [9.161, 10.386, 13.354], [9.527, 10.202, 8.794], [8.375, 6.058, 10.573], [0.786, 3.398, 5.296], [3.403, 3.508, 10.846], [10.461, 9.335, 17.191], [2.504, 10.044, 10.424], [5.435, 7.107, 12.224], [0.99, 4.965, 11.244], [2.064, 4.099, 7.633], [3.656, 9.536, 9.383], [4.342, 8.258, 10.208], [1.741, 9.798, 5.66], [8.614, 4.467, 10.831], [8.673, 8.107, 7.102], [3.147, 9.31, 7.858], [9.829, 9.362, 10.122], [6.17, 9.576, 11.952], [5.752, 8.213, 11.094], [3.262, 2.797, 5.594], [2.335, 5.307, 8.704], [7.045, 8.102, 10.146], [7.415, 0.176, 15.381], [8.564, 0.881, 14.464], [5.244, 1.026, 13.376], [0.245, 10.005, 6.194], [3.719, 2.751, 23.814], [4.977, 2.816, 20.224], [5.214, 6.685, 16.81], [1.278, 2.75, 23.874], [9.256, 0.925, 19.678], [2.427, 4.5, 23.449], [8.927, 8.0, 21.86], [0.718, 5.677, 17.384], [10.338, 6.249, 22.35], [8.968, 9.755, 23.81], [8.316, 7.428, 14.122], [2.018, 5.674, 19.131], [7.686, 6.003, 20.114], [5.25, 9.367, 17.226], [10.323, 6.307, 20.357], [8.967, 2.754, 23.813], [6.526, 2.752, 23.867], [2.426, 1.0, 23.448], [6.207, 1.002, 22.049], [2.174, 1.017, 12.747], [7.673, 4.501, 23.441], [3.522, 4.507, 19.596], [1.277, 9.748, 23.873], [10.34, 2.752, 22.344], [8.93, 1.008, 21.856], [9.088, 4.642, 19.705], [3.475, 1.04, 19.74], [7.677, 6.33, 16.27], [4.358, 3.311, 12.195], [9.788, 9.552, 20.265], [2.426, 7.998, 23.45], [1.916, 3.639, 11.462], [3.476, 2.082, 13.806], [5.088, 6.252, 22.34], [6.202, 4.502, 22.05], [7.674, 8.001, 23.442], [10.298, 6.349, 15.671], [4.12, 5.025, 15.923], [3.679, 1.002, 21.862], [4.924, 9.911, 20.233], [6.526, 6.252, 23.866], [3.72, 9.754, 23.82], [8.938, 7.664, 19.649], [3.678, 8.006, 21.863], [5.145, 8.434, 18.986], [7.676, 1.002, 23.44], [0.955, 1.001, 22.058], [10.342, 9.749, 22.343], [4.806, 4.339, 17.919], [6.074, 2.538, 18.495], [3.285, 8.108, 18.43], [5.089, 2.752, 22.341], [5.042, 6.313, 19.755], [7.541, 4.072, 18.356], [9.953, 2.761, 20.136], [0.953, 4.502, 22.063], [1.279, 6.249, 23.881], [3.722, 6.252, 23.817], [7.152, 7.944, 18.681], [6.527, 9.752, 23.868], [6.373, 2.338, 16.492], [1.273, 9.732, 16.347], [8.924, 4.508, 21.858], [3.675, 4.506, 21.86], [8.968, 6.251, 23.821], [7.457, 1.258, 19.146], [0.955, 7.996, 22.061], [5.574, 0.457, 16.116], [5.088, 9.753, 22.344], [6.578, 5.937, 18.226], [0.274, 8.138, 18.304], [6.204, 8.003, 22.051], [9.69, 1.695, 15.391], [0.236, 3.798, 17.234], [9.325, 6.033, 18.224], [3.725, 9.428, 12.705], [9.237, 8.661, 16.347], [7.995, 3.715, 15.527], [10.044, 0.281, 17.894], [9.549, 8.557, 12.191], [5.896, 4.75, 14.921], [2.544, 2.78, 19.226], [1.804, 8.136, 19.848], [2.469, 6.049, 16.496], [3.912, 6.624, 14.442], [3.662, 0.823, 15.364], [1.138, 1.798, 16.628], [7.789, 2.178, 13.772], [6.179, 6.905, 14.607], [6.429, 2.405, 12.044], [3.212, 7.2, 12.57], [3.258, 8.348, 16.163]]}, "structure_after_r2SCAN": {"cell_angstrom": [10.5, 10.5, 29.0], "elements": "O O O O O Si Si O O O O O O O Si O O Si O O O Si Si Si Si O O Si O O O Si O Si O O O O O O O Si O O O Si O Si O O Si Si O O Si O Si O O Si Si O O O Si O Si O O Si O Si O O O O Hf Hf O Hf Hf O O O O O O O O Hf O O Hf Hf O Hf O Hf Hf O O O Hf O Hf Hf O Hf O Hf O O O O Hf O Hf Hf O Hf O Hf O Hf O O O O O O O O O O O O O O O Hf Hf Hf O O O O O O O La O La O O Tm O O O La O Tm Tm Tm La", "tags": "00010000110000011110000101110100111110010010011010111110110100111001111021121221221111122221212221111121122211212212122211121112221211222121211211111111111111111111", "positions_angstrom": [[8.595, 2.858, 5.119], [7.49, 2.323, 7.43], [4.572, 2.184, 7.714], [5.334, 9.132, 14.415], [8.938, 7.068, 8.371], [7.246, 3.088, 6.021], [4.482, 1.883, 6.125], [7.182, 4.684, 6.303], [7.368, 4.187, 11.859], [6.157, 2.224, 9.965], [0.291, 10.341, 7.784], [3.583, 8.041, 5.668], [9.866, 8.601, 6.078], [5.073, 6.066, 6.232], [10.054, 2.414, 5.722], [9.934, 4.384, 11.557], [1.33, 6.144, 12.119], [4.874, 1.71, 9.21], [4.858, 0.09, 9.283], [5.875, 2.416, 5.441], [7.478, 7.368, 6.269], [3.532, 6.531, 6.272], [8.811, 2.454, 8.352], [5.121, 9.976, 13.077], [6.568, 6.095, 6.806], [8.634, 3.725, 9.374], [4.342, 1.184, 17.704], [8.658, 7.161, 15.316], [2.935, 6.519, 7.792], [3.481, 4.846, 9.851], [10.207, 0.818, 5.384], [3.209, 9.513, 6.255], [1.665, 10.366, 19.141], [2.21, 10.129, 11.944], [1.361, 8.856, 12.424], [2.696, 3.37, 15.132], [9.015, 1.16, 9.264], [2.65, 5.409, 5.458], [6.499, 6.269, 8.427], [3.517, 2.18, 9.995], [4.184, 0.282, 5.88], [2.167, 3.931, 5.999], [1.014, 5.52, 9.61], [8.343, 9.506, 7.896], [10.048, 2.59, 7.332], [7.688, 6.863, 9.351], [9.236, 10.406, 13.443], [9.527, 10.202, 8.794], [8.338, 6.083, 10.568], [0.786, 3.398, 5.296], [3.305, 3.519, 10.843], [10.147, 9.336, 16.859], [2.413, 10.093, 10.323], [5.358, 7.151, 12.094], [0.873, 4.959, 11.175], [2.064, 4.099, 7.633], [3.615, 9.586, 9.36], [4.278, 8.284, 10.143], [1.741, 9.798, 5.66], [8.516, 4.482, 10.816], [8.673, 8.107, 7.102], [3.147, 9.31, 7.858], [9.828, 9.355, 10.107], [6.093, 9.653, 11.82], [5.71, 8.269, 10.995], [3.262, 2.797, 5.594], [2.335, 5.307, 8.704], [7.017, 8.143, 10.081], [7.342, 0.239, 15.334], [8.498, 0.935, 14.424], [5.143, 1.075, 13.331], [0.245, 10.005, 6.194], [3.287, 2.679, 23.444], [4.573, 2.777, 19.868], [4.886, 6.704, 16.598], [0.845, 2.678, 23.504], [8.802, 0.845, 19.345], [1.995, 4.427, 23.078], [8.495, 7.927, 21.49], [0.382, 5.93, 17.248], [9.906, 6.177, 21.98], [8.536, 9.682, 23.44], [8.077, 7.405, 13.809], [1.764, 5.822, 18.908], [7.332, 5.902, 19.734], [4.957, 9.328, 16.996], [9.952, 6.212, 19.94], [8.535, 2.682, 23.442], [6.094, 2.68, 23.497], [1.994, 0.927, 23.077], [5.774, 0.93, 21.679], [2.032, 1.07, 12.618], [7.241, 4.429, 23.071], [3.205, 4.569, 19.28], [0.845, 9.676, 23.503], [9.908, 2.679, 21.974], [8.497, 0.936, 21.486], [8.83, 4.553, 19.231], [3.18, 1.039, 19.358], [7.335, 6.322, 15.882], [4.199, 3.341, 12.209], [9.45, 9.481, 19.915], [1.994, 7.926, 23.08], [1.791, 3.63, 11.364], [3.29, 2.047, 13.801], [4.656, 6.18, 21.97], [5.77, 4.43, 21.68], [7.241, 7.928, 23.072], [9.963, 6.234, 15.411], [3.776, 5.099, 15.704], [3.247, 0.93, 21.492], [4.469, 9.822, 19.876], [6.094, 6.18, 23.495], [3.287, 9.682, 23.449], [8.537, 7.617, 19.339], [3.246, 7.933, 21.493], [4.748, 8.299, 18.678], [7.244, 0.93, 23.069], [0.523, 0.928, 21.688], [9.91, 9.677, 21.973], [4.476, 4.357, 17.614], [5.7, 2.612, 18.114], [2.899, 8.128, 18.064], [4.657, 2.679, 21.971], [4.614, 6.242, 19.569], [7.263, 4.034, 17.892], [9.561, 2.638, 19.773], [0.521, 4.43, 21.692], [0.847, 6.177, 23.51], [3.29, 6.18, 23.446], [6.786, 7.964, 18.418], [6.095, 9.68, 23.498], [5.984, 2.378, 16.13], [0.944, 9.769, 16.035], [8.492, 4.435, 21.487], [3.243, 4.433, 21.49], [8.536, 6.179, 23.451], [7.046, 1.261, 18.756], [0.522, 7.924, 21.691], [5.429, 0.395, 15.914], [4.656, 9.68, 21.974], [6.434, 5.967, 17.818], [0.007, 8.096, 17.945], [5.772, 7.93, 21.681], [9.468, 1.927, 15.366], [-0.273, 4.066, 17.56], [8.772, 6.191, 17.835], [3.651, 9.512, 12.544], [8.942, 8.602, 16.041], [7.683, 3.767, 15.252], [9.646, 0.221, 17.596], [9.506, 8.593, 12.186], [5.516, 4.755, 14.652], [2.21, 2.787, 18.721], [1.492, 8.25, 19.543], [2.065, 6.031, 16.218], [3.629, 6.711, 14.192], [3.476, 0.622, 15.15], [0.834, 2.017, 16.785], [7.707, 2.118, 13.578], [5.89, 6.896, 14.276], [6.277, 2.492, 12.009], [3.049, 7.269, 12.275], [2.967, 8.514, 15.813]]}, "notes_on_the_results": {"known_limit": "Where our DFT code holds a lanthanide's 4f shell in the core, it uses pslibrary's PAW files with an added f projector. That projector was set by agreement with VASP, so a repeat in VASP isn't wholly independent. "}, "run_times": ["melt and quench of 2 cells with the learned potential PET-MAD, 64 runs (164 atoms): 2,121 to 5,505 s each on 4 vCPUs (AMD EPYC, Intel Xeon).", "r²SCAN relaxation in our DFT code, 128 runs (164 atoms): 119 to 1,366 s each on 16 vCPUs (AMD EPYC, Intel Xeon).", "HSE06 single point in our DFT code, 4 runs (164 atoms): 464 to 1,400 s each on 16 vCPUs (AMD EPYC, Intel Xeon)."]}